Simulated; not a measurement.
{"material": "PtGe on β-Ga₂O₃(100)", "family": "contacts to zinc oxide and gallium oxide", "design": {"semiconductor": "beta-Ga2O3", "face": "(100)", "contact": "PtGe"}, "name": "PtGe on β-Ga₂O₃(100)", "semiconductor": "beta-Ga2O3", "semiconductor_face": "(100)", "contact": "PtGe", "contact_structure": "MnP type", "contact_space_group": "Pnma", "spin": "none, so any magnetic order is left out", "terminating_element": null, "segregated_element": null, "method": "Periodic cells of alternating semiconductor and contact, each with two interfaces and its own orientation of the contact, which takes the strain. The learned potential PET-MAD chose each cell's endings and arrangement. The DFT code then relaxed all but the semiconductor's middle in r²SCAN (PAW, 480 eV). A barrier joins r²SCAN's Fermi level to the bulk's HSE06 band edges through the electrostatic potential in that middle. It and the interface energy are means of the cell's two interfaces. The interface energy is against the bulk semiconductor and the strained contact, whose strain energy is the learned potential's, at the chemical potentials given, which are in the middle of any range that is left free, and against the pure element for any added atoms. That with no reservoir has each cell at the potentials that favour it least, of those that the two crystals allow. A relaxation has settled once its forces are under 0.12 eV/Å and the next step promises under 0.03 eV, or once they are under 0.35 eV/Å and two steps have gained under 0.03 eV.", "check_against_measurements": {"summary": "This method failed its comparison with measurements on such contacts. Against published electron barriers of 28 contacts on ZnO and β-Ga₂O₃, it was 0.57 eV off (root mean square), and 0.28 eV too low on average. The difference between two contacts was 0.75 eV off, which is worse than the 0.25 eV of predicting none, as it makes barriers vary with the metal far more than measured ones do. Compounds and interface energies are unchecked. That comparison came before the search was made to favour stoichiometric faces, and a rerun of most of its cases was still worse than predicting none. The calculated gaps of ZnO and β-Ga₂O₃ are only 2.50 and 4.19 eV, against a measured 3.35 (as quoted in Allen's thesis, University of Canterbury, 2008) and 4.88 (as quoted by Mock et al., Physical Review B 96, 245205, 2017), so hole barriers are probably too low. So these values are this method's, and aren't known to be a real contact's.", "properties": {}}, "notes": ["every interface is clean and at 0 K; the search lets the outer 3 to 4 Å of each crystal mix, which for a reactive metal can take up most or all of the contact, as that may be only 11 Å thick", "the search is short and can miss the lowest arrangement, and the barriers have no image lowering or band bending", "the k-mesh is shifted to leave out the zone's centre, so states at a band's very edge aren't sampled; a negative barrier means that the Fermi level lies in the band, and its size is rough", "in choosing the cells, any more or less O than a stoichiometric face has was priced at whichever end of the semiconductor's range of chemical potentials favours it least"], "caution": "Some of these results are doubtful; see the notes after them.", "electron_barrier_eV": 0.8, "hole_barrier_eV": 3.38, "hse06_band_gap_eV": 4.19, "interface_energy_J_per_m2": 1.77, "interface_energy_with_no_reservoir_J_per_m2": 1.77, "values_are": "means over the cells", "cells_without_a_result": 0, "barrier_standard_error_eV": 0.19, "barrier_standard_error_is": "from the 0.27 eV by which such a contact's cells usually scatter", "chemical_potentials_against_the_elements_eV": {"Ga": -2.61, "O": -1.74, "Pt": -0.47, "Ge": -0.47}, "cells": [{"contact_face": "(010)", "contact_strains_percent": [0.6, -0.8], "area_angstrom2": 35.3, "formula": "Ga32Ge16O48Pt16", "electron_barrier_eV": 0.84, "hole_barrier_eV": 3.34, "interface_energy_J_per_m2": 1.73, "k_mesh": [6, 4, 1], "largest_force_eV_per_angstrom": 0.043, "relaxation_settled": true, "thickest_mixed_layer_angstrom": 0.0, "contact_atoms": 32, "contact_atoms_over_3.6_angstrom_from_the_semiconductors": 24, "structure_from_the_learned_potential": {"lattice_angstrom": [[0.0, 5.808, 0.0], [-6.077, 0.0, 0.0], [1.522, 1.928, 39.646]], "species": ["Ge", "Pt", "Ge", "Pt", "Pt", "Pt", "Ge", "Ge", "O", "O", "Ga", "Ga", "O", "O", "Ga", "Ga", "O", "O", "O", "O", "Ga", "Ga", "Ga", "Ga", "O", "O", "O", "O", "O", "O", "O", "O", "Ga", "Ga", "Ga", "Ga", "O", "O", "O", "O", "Ga", "Ga", "Ga", "Ga", "O", "O", "O", "O", "O", "O", "O", "O", "Ga", "Ga", "Ga", "Ga", "O", "O", "O", "O", "Ga", "Ga", "Ga", "Ga", "O", "O", "O", "O", "O", "O", "O", "O", "Ga", "Ga", "Ga", "Ga", "O", "O", "O", "O", "Ga", "Ga", "O", "O", "Ga", "Ga", "O", "O", "Ge", "Ge", "Pt", "Pt", "Pt", "Ge", "Pt", "Ge", "Ge", "Ge", "Pt", "Pt", "Pt", "Pt", "Ge", "Ge", "Ge", "Ge", "Pt", "Pt", "Pt", "Pt", "Ge", "Ge"], "cartesian_positions_angstrom": [[-0.459, 4.533, -15.222], [-2.199, 2.647, -15.276], [-4.485, 1.515, -15.188], [-2.725, 5.56, -14.822], [-5.857, 2.826, -13.604], [-5.236, 5.663, -13.48], [-3.511, 3.688, -13.317], [-1.32, 0.955, -13.123], [-1.754, 1.32, -11.282], [-4.582, 1.704, -10.958], [-5.927, 3.097, -10.853], [-3.034, 2.932, -10.877], [-1.468, 4.097, -10.92], [-4.501, 4.351, -10.827], [-1.556, 5.722, -10.023], [-4.573, 0.155, -9.954], [-0.058, 0.105, -9.001], [-3.028, 0.091, -8.972], [-6.069, 2.879, -8.929], [-3.002, 2.864, -8.94], [-4.535, 2.924, -7.886], [-1.499, 2.91, -7.862], [-0.007, 5.747, -7.036], [-3.036, 5.744, -7.03], [-4.559, 4.541, -7.034], [-1.517, 4.53, -7.008], [-4.556, 1.344, -6.903], [-1.513, 1.34, -6.875], [-3.041, 0.149, -5.063], [0.005, 0.149, -5.064], [-3.038, 2.77, -4.931], [0.0, 2.77, -4.931], [-1.519, 1.561, -4.864], [-4.557, 1.561, -4.864], [-3.038, 4.38, -4.054], [0.0, 4.38, -4.054], [-1.519, 4.423, -3.02], [-4.557, 4.423, -3.02], [-1.519, 1.426, -2.931], [-4.557, 1.426, -2.931], [0.0, 1.469, -1.897], [-3.038, 1.469, -1.897], [-1.519, 4.288, -1.087], [-4.557, 4.288, -1.087], [0.0, 3.079, -1.02], [-3.038, 3.079, -1.02], [0.0, 5.69, -0.913], [-3.038, 5.69, -0.913], [-1.519, 4.504, 0.913], [-4.557, 4.504, 0.913], [-1.519, 1.308, 1.02], [-4.557, 1.308, 1.02], [0.0, 0.099, 1.087], [-3.038, 0.099, 1.087], [-1.519, 2.918, 1.897], [-4.557, 2.918, 1.897], [0.0, 2.961, 2.931], [-3.038, 2.961, 2.931], [0.0, 5.772, 3.02], [-3.038, 5.772, 3.02], [-4.557, 0.006, 4.054], [-1.519, 0.006, 4.054], [0.0, 2.826, 4.864], [-3.038, 2.826, 4.864], [-4.557, 1.616, 4.931], [-1.519, 1.616, 4.931], [-4.561, 4.238, 5.064], [-1.514, 4.239, 5.066], [-3.034, 3.045, 6.875], [0.0, 3.041, 6.903], [-3.04, 5.662, 7.01], [-0.003, 5.651, 7.036], [-4.557, 4.449, 7.031], [-1.529, 4.447, 7.038], [-3.019, 1.475, 7.862], [-6.053, 1.461, 7.886], [-4.522, 1.518, 8.942], [-1.512, 1.505, 8.926], [-4.549, 4.291, 8.974], [-1.579, 4.281, 9.002], [-0.018, 4.23, 9.957], [-3.077, 4.471, 10.025], [-6.023, 0.033, 10.831], [-2.983, 0.29, 10.92], [-4.553, 1.452, 10.881], [-1.369, 1.289, 10.847], [-0.028, 2.679, 10.959], [-3.27, 3.065, 11.284], [-2.829, 3.437, 13.121], [-5.026, 0.71, 13.318], [-0.668, 4.538, 13.49], [-1.296, 1.568, 13.61], [-4.233, 4.639, 14.81], [-6.002, 2.879, 15.195], [-3.719, 1.747, 15.28], [-1.975, 5.669, 15.226], [-4.979, 0.628, 17.073], [-3.029, 3.562, 16.938], [-0.582, 4.608, 17.033], [-1.313, 1.72, 17.051], [-4.317, 4.615, 18.807], [-3.64, 1.726, 18.985], [-1.948, 5.719, 18.881], [-6.035, 2.77, 18.911], [-4.986, 0.603, 20.77], [-2.995, 3.555, 20.738], [-0.598, 4.6, 20.667], [-1.282, 1.71, 20.838], [-4.348, 4.606, 22.6], [-3.622, 1.718, 22.615], [-1.94, 5.696, 22.58], [-6.067, 2.762, 22.706]]}, "structure_relaxed_in_r2scan": {"lattice_angstrom": [[0.0, 5.808, 0.0], [-6.077, 0.0, 0.0], [1.565, 1.909, 39.459]], "species": ["Ge", "Pt", "Ge", "Pt", "Pt", "Pt", "Ge", "Ge", "O", "O", "Ga", "Ga", "O", "O", "Ga", "Ga", "O", "O", "O", "O", "Ga", "Ga", "Ga", "Ga", "O", "O", "O", "O", "O", "O", "O", "O", "Ga", "Ga", "Ga", "Ga", "O", "O", "O", "O", "Ga", "Ga", "Ga", "Ga", "O", "O", "O", "O", "O", "O", "O", "O", "Ga", "Ga", "Ga", "Ga", "O", "O", "O", "O", "Ga", "Ga", "Ga", "Ga", "O", "O", "O", "O", "O", "O", "O", "O", "Ga", "Ga", "Ga", "Ga", "O", "O", "O", "O", "Ga", "Ga", "O", "O", "Ga", "Ga", "O", "O", "Ge", "Ge", "Pt", "Pt", "Pt", "Ge", "Pt", "Ge", "Ge", "Ge", "Pt", "Pt", "Pt", "Pt", "Ge", "Ge", "Ge", "Ge", "Pt", "Pt", "Pt", "Pt", "Ge", "Ge"], "cartesian_positions_angstrom": [[-0.574, 4.522, -15.203], [-2.258, 2.67, -15.186], [-4.551, 1.564, -15.167], [-2.852, 5.595, -14.841], [-5.904, 2.843, -13.566], [-5.358, 5.68, -13.509], [-3.598, 3.757, -13.26], [-1.414, 0.984, -13.157], [-1.762, 1.318, -11.284], [-4.584, 1.715, -10.9], [-5.927, 3.092, -10.853], [-3.04, 2.935, -10.867], [-1.466, 4.081, -10.868], [-4.506, 4.339, -10.773], [-1.553, 5.729, -10.029], [-4.574, 0.154, -9.94], [-0.063, 0.104, -8.978], [-3.022, 0.085, -8.954], [-6.068, 2.884, -8.901], [-2.996, 2.863, -8.909], [-4.532, 2.93, -7.888], [-1.495, 2.919, -7.854], [-0.007, 5.748, -7.038], [-3.031, 5.746, -7.03], [-4.556, 4.542, -7.005], [-1.516, 4.53, -6.966], [-4.555, 1.344, -6.882], [-1.514, 1.342, -6.853], [-3.04, 0.158, -5.036], [0.009, 0.157, -5.038], [-3.038, 2.77, -4.931], [0.0, 2.77, -4.931], [-1.519, 1.561, -4.864], [-4.557, 1.561, -4.864], [-3.038, 4.38, -4.054], [0.0, 4.38, -4.054], [-1.519, 4.423, -3.02], [-4.557, 4.423, -3.02], [-1.519, 1.426, -2.931], [-4.557, 1.426, -2.931], [0.0, 1.469, -1.897], [-3.038, 1.469, -1.897], [-1.519, 4.288, -1.087], [-4.557, 4.288, -1.087], [0.0, 3.079, -1.02], [-3.038, 3.079, -1.02], [0.0, 5.69, -0.913], [-3.038, 5.69, -0.913], [-1.519, 4.504, 0.913], [-4.557, 4.504, 0.913], [-1.519, 1.308, 1.02], [-4.557, 1.308, 1.02], [0.0, 0.099, 1.087], [-3.038, 0.099, 1.087], [-1.519, 2.918, 1.897], [-4.557, 2.918, 1.897], [0.0, 2.961, 2.931], [-3.038, 2.961, 2.931], [0.0, 5.772, 3.02], [-3.038, 5.772, 3.02], [-4.557, 0.006, 4.054], [-1.519, 0.006, 4.054], [0.0, 2.826, 4.864], [-3.038, 2.826, 4.864], [-4.557, 1.616, 4.931], [-1.519, 1.616, 4.931], [-4.558, 4.229, 5.038], [-1.508, 4.23, 5.04], [-3.028, 3.048, 6.854], [0.009, 3.045, 6.883], [-3.028, 5.666, 6.969], [0.008, 5.654, 7.008], [-4.544, 4.45, 7.034], [-1.519, 4.448, 7.042], [-3.006, 1.47, 7.856], [-6.042, 1.46, 7.89], [-4.507, 1.525, 8.913], [-1.501, 1.506, 8.902], [-4.53, 4.305, 8.96], [-1.57, 4.285, 8.984], [-0.005, 4.236, 9.946], [-3.061, 4.468, 10.035], [-6.014, 0.051, 10.782], [-2.973, 0.309, 10.874], [-4.547, 1.454, 10.873], [-1.359, 1.298, 10.852], [-0.016, 2.674, 10.907], [-3.258, 3.07, 11.29], [-2.903, 3.411, 13.164], [-5.088, 0.638, 13.271], [-0.771, 4.523, 13.521], [-1.316, 1.553, 13.576], [-4.337, 4.608, 14.852], [-6.037, 2.831, 15.177], [-3.745, 1.725, 15.196], [-2.058, 5.684, 15.217], [-5.045, 0.6, 16.962], [-3.06, 3.547, 16.891], [-0.646, 4.617, 16.997], [-1.355, 1.707, 16.997], [-4.377, 4.602, 18.76], [-3.714, 1.71, 18.844], [-2.007, 5.704, 18.826], [-6.093, 2.782, 18.826], [-5.044, 0.602, 20.649], [-3.052, 3.526, 20.644], [-0.673, 4.596, 20.631], [-1.337, 1.705, 20.711], [-4.386, 4.601, 22.477], [-3.679, 1.691, 22.475], [-2.0, 5.708, 22.513], [-6.091, 2.759, 22.578]]}}, {"contact_face": "(010)", "contact_strains_percent": [5.2, -5.2], "area_angstrom2": 35.3, "formula": "Ga32Ge16O48Pt16", "electron_barrier_eV": 0.76, "hole_barrier_eV": 3.42, "interface_energy_J_per_m2": 1.81, "k_mesh": [6, 4, 1], "largest_force_eV_per_angstrom": 0.033, "relaxation_settled": true, "thickest_mixed_layer_angstrom": 0.0, "contact_atoms": 32, "contact_atoms_over_3.6_angstrom_from_the_semiconductors": 24, "structure_from_the_learned_potential": {"lattice_angstrom": [[0.0, 5.808, 0.0], [-6.077, 0.0, 0.0], [0.967, 0.601, 39.634]], "species": ["Ge", "Ge", "Pt", "Pt", "Pt", "Pt", "Ge", "Ge", "O", "O", "Ga", "O", "Ga", "O", "Ga", "Ga", "O", "O", "O", "O", "Ga", "Ga", "Ga", "Ga", "O", "O", "O", "O", "O", "O", "O", "O", "Ga", "Ga", "Ga", "Ga", "O", "O", "O", "O", "Ga", "Ga", "Ga", "Ga", "O", "O", "O", "O", "O", "O", "O", "O", "Ga", "Ga", "Ga", "Ga", "O", "O", "O", "O", "Ga", "Ga", "Ga", "Ga", "O", "O", "O", "O", "O", "O", "O", "O", "Ga", "Ga", "Ga", "Ga", "O", "O", "O", "O", "Ga", "Ga", "O", "Ga", "O", "Ga", "O", "O", "Ge", "Ge", "Pt", "Pt", "Pt", "Pt", "Ge", "Ge", "Pt", "Ge", "Ge", "Pt", "Ge", "Pt", "Ge", "Pt", "Pt", "Ge", "Ge", "Pt", "Ge", "Pt", "Ge", "Pt"], "cartesian_positions_angstrom": [[-3.932, 2.373, -15.207], [-0.942, 4.258, -15.198], [-5.871, 0.692, -15.205], [-2.782, 0.151, -14.96], [-5.755, 2.943, -13.534], [-2.744, 3.632, -13.457], [-4.711, 5.174, -13.448], [-1.65, 1.49, -13.167], [-1.611, 1.402, -11.209], [-4.565, 1.684, -11.002], [-5.984, 3.041, -10.857], [-1.499, 4.142, -10.925], [-3.078, 2.974, -10.86], [-4.524, 4.32, -10.835], [-1.532, -0.052, -10.019], [-4.558, 0.142, -9.967], [-0.03, 0.094, -8.999], [-3.02, 0.095, -8.981], [-0.007, 2.87, -8.938], [-3.021, 2.866, -8.933], [-4.552, 2.925, -7.883], [-1.513, 2.912, -7.863], [-0.005, 5.748, -7.036], [-3.036, 5.745, -7.031], [-4.56, 4.541, -7.034], [-1.518, 4.532, -7.016], [-4.558, 1.345, -6.902], [-1.516, 1.341, -6.879], [-3.042, 0.149, -5.065], [0.005, 0.149, -5.065], [-3.038, 2.77, -4.931], [0.0, 2.77, -4.931], [-1.519, 1.561, -4.864], [-4.557, 1.561, -4.864], [-3.038, 4.38, -4.054], [0.0, 4.38, -4.054], [-1.519, 4.423, -3.02], [-4.557, 4.423, -3.02], [-1.519, 1.426, -2.931], [-4.557, 1.426, -2.931], [0.0, 1.469, -1.897], [-3.038, 1.469, -1.897], [-1.519, 4.288, -1.087], [-4.557, 4.288, -1.087], [0.0, 3.079, -1.02], [-3.038, 3.079, -1.02], [0.0, 5.69, -0.913], [-3.038, 5.69, -0.913], [-1.519, 4.504, 0.913], [-4.557, 4.504, 0.913], [-1.519, 1.308, 1.02], [-4.557, 1.308, 1.02], [0.0, 0.099, 1.087], [-3.038, 0.099, 1.087], [-1.519, 2.918, 1.897], [-4.557, 2.918, 1.897], [0.0, 2.961, 2.931], [-3.038, 2.961, 2.931], [0.0, 5.772, 3.02], [-3.038, 5.772, 3.02], [-4.557, 0.006, 4.054], [-1.519, 0.006, 4.054], [0.0, 2.826, 4.864], [-3.038, 2.826, 4.864], [-4.557, 1.616, 4.931], [-1.519, 1.616, 4.931], [-4.561, 4.238, 5.067], [-1.515, 4.238, 5.067], [-3.041, 3.045, 6.88], [0.003, 3.041, 6.903], [-3.04, 5.662, 7.02], [0.003, 5.652, 7.036], [-1.522, 4.45, 7.031], [-4.552, 4.446, 7.036], [-3.044, 1.476, 7.865], [-0.004, 1.462, 7.883], [-1.536, 1.517, 8.933], [-4.551, 1.514, 8.941], [-1.534, 4.29, 8.979], [-4.524, 4.292, 9.002], [0.002, 4.24, 9.969], [-3.02, 4.446, 10.02], [-0.039, 0.056, 10.846], [-1.485, 1.419, 10.86], [-3.058, 0.25, 10.928], [-4.657, 1.336, 10.859], [0.009, 2.696, 11.001], [-2.927, 2.997, 11.212], [-2.899, 2.919, 13.166], [-5.911, 5.052, 13.426], [-1.808, 0.779, 13.47], [-4.877, 1.478, 13.53], [-1.768, 4.269, 14.96], [-4.762, 3.729, 15.204], [-3.617, 0.158, 15.197], [-0.617, 2.049, 15.21], [-1.72, 0.698, 16.986], [-2.845, 3.069, 16.953], [-5.9, 4.92, 17.051], [-4.754, 1.446, 17.019], [-0.687, 1.996, 18.895], [-1.821, 4.316, 18.862], [-3.718, 0.118, 18.872], [-4.861, 3.621, 18.92], [-1.775, 0.709, 20.769], [-2.91, 3.022, 20.736], [-5.959, 4.898, 20.758], [-4.815, 1.395, 20.707], [-0.747, 1.951, 22.675], [-1.87, 4.328, 22.643], [-3.774, 0.097, 22.574], [-4.915, 3.571, 22.608]]}, "structure_relaxed_in_r2scan": {"lattice_angstrom": [[0.0, 5.808, 0.0], [-6.077, 0.0, 0.0], [0.999, 0.7, 39.481]], "species": ["Ge", "Ge", "Pt", "Pt", "Pt", "Pt", "Ge", "Ge", "O", "O", "Ga", "O", "Ga", "O", "Ga", "Ga", "O", "O", "O", "O", "Ga", "Ga", "Ga", "Ga", "O", "O", "O", "O", "O", "O", "O", "O", "Ga", "Ga", "Ga", "Ga", "O", "O", "O", "O", "Ga", "Ga", "Ga", "Ga", "O", "O", "O", "O", "O", "O", "O", "O", "Ga", "Ga", "Ga", "Ga", "O", "O", "O", "O", "Ga", "Ga", "Ga", "Ga", "O", "O", "O", "O", "O", "O", "O", "O", "Ga", "Ga", "Ga", "Ga", "O", "O", "O", "O", "Ga", "Ga", "O", "Ga", "O", "Ga", "O", "O", "Ge", "Ge", "Pt", "Pt", "Pt", "Pt", "Ge", "Ge", "Pt", "Ge", "Ge", "Pt", "Ge", "Pt", "Ge", "Pt", "Pt", "Ge", "Ge", "Pt", "Ge", "Pt", "Ge", "Pt"], "cartesian_positions_angstrom": [[-3.972, 2.279, -15.177], [-0.94, 4.242, -15.163], [-5.878, 0.669, -15.165], [-2.793, 0.061, -14.982], [-5.784, 2.945, -13.513], [-2.78, 3.535, -13.47], [-4.708, 5.179, -13.365], [-1.632, 1.411, -13.193], [-1.599, 1.425, -11.18], [-4.566, 1.705, -10.939], [-5.995, 3.043, -10.862], [-1.505, 4.138, -10.868], [-3.069, 2.966, -10.867], [-4.522, 4.32, -10.811], [-1.534, -0.04, -10.012], [-4.56, 0.142, -9.958], [-0.031, 0.091, -8.973], [-3.022, 0.092, -8.957], [-0.007, 2.884, -8.913], [-3.019, 2.876, -8.908], [-4.551, 2.929, -7.886], [-1.513, 2.921, -7.861], [-0.005, 5.747, -7.037], [-3.035, 5.745, -7.032], [-4.559, 4.538, -6.998], [-1.518, 4.532, -6.972], [-4.559, 1.346, -6.878], [-1.516, 1.343, -6.858], [-3.041, 0.158, -5.039], [0.004, 0.158, -5.039], [-3.038, 2.77, -4.931], [0.0, 2.77, -4.931], [-1.519, 1.561, -4.864], [-4.557, 1.561, -4.864], [-3.038, 4.38, -4.054], [0.0, 4.38, -4.054], [-1.519, 4.423, -3.02], [-4.557, 4.423, -3.02], [-1.519, 1.426, -2.931], [-4.557, 1.426, -2.931], [0.0, 1.469, -1.897], [-3.038, 1.469, -1.897], [-1.519, 4.288, -1.087], [-4.557, 4.288, -1.087], [0.0, 3.079, -1.02], [-3.038, 3.079, -1.02], [0.0, 5.69, -0.913], [-3.038, 5.69, -0.913], [-1.519, 4.504, 0.913], [-4.557, 4.504, 0.913], [-1.519, 1.308, 1.02], [-4.557, 1.308, 1.02], [0.0, 0.099, 1.087], [-3.038, 0.099, 1.087], [-1.519, 2.918, 1.897], [-4.557, 2.918, 1.897], [0.0, 2.961, 2.931], [-3.038, 2.961, 2.931], [0.0, 5.772, 3.02], [-3.038, 5.772, 3.02], [-4.557, 0.006, 4.054], [-1.519, 0.006, 4.054], [0.0, 2.826, 4.864], [-3.038, 2.826, 4.864], [-4.557, 1.616, 4.931], [-1.519, 1.616, 4.931], [-4.563, 4.229, 5.038], [-1.516, 4.228, 5.039], [-3.042, 3.041, 6.86], [0.001, 3.039, 6.881], [-3.04, 5.66, 6.976], [0.0, 5.654, 7.001], [-1.523, 4.446, 7.034], [-4.554, 4.444, 7.039], [-3.046, 1.463, 7.864], [-0.007, 1.455, 7.889], [-1.54, 1.509, 8.911], [-4.552, 1.502, 8.916], [-1.537, 4.291, 8.961], [-4.527, 4.291, 8.976], [0.001, 4.243, 9.962], [-3.025, 4.42, 10.017], [-0.036, 0.066, 10.814], [-1.49, 1.417, 10.87], [-3.052, 0.243, 10.876], [-4.639, 1.34, 10.865], [0.008, 2.678, 10.942], [-2.963, 2.952, 11.182], [-2.932, 2.963, 13.202], [-5.934, 5.0, 13.376], [-1.783, 0.838, 13.479], [-4.859, 1.433, 13.522], [-1.778, 4.312, 14.996], [-4.771, 3.704, 15.186], [-3.629, 0.133, 15.174], [-0.598, 2.094, 15.189], [-1.716, 0.741, 16.963], [-2.866, 3.081, 16.942], [-5.915, 4.934, 16.988], [-4.746, 1.441, 16.998], [-0.64, 2.014, 18.823], [-1.764, 4.32, 18.832], [-3.672, 0.139, 18.815], [-4.82, 3.668, 18.868], [-1.81, 0.751, 20.665], [-2.933, 3.056, 20.674], [-5.978, 4.931, 20.681], [-4.83, 1.402, 20.631], [-0.705, 1.99, 22.552], [-1.854, 4.331, 22.533], [-3.733, 0.138, 22.511], [-4.901, 3.629, 22.499]]}}], "notes_on_the_results": {"notes": ["the valence edge is the highest level on the k-mesh, without spin–orbit coupling, so the gap and the hole barrier may be a little over this method's converged values"]}, "run_times": ["structure search with the learned potential PET-MAD, 2 runs (112 atoms): 637 to 660 s each on 16 vCPUs (AMD EPYC).", "r²SCAN relaxation, 2 runs (112 atoms): 120 to 453 s each on 16 vCPUs (AMD EPYC, Intel Xeon).", "r²SCAN single point (112 atoms): 325 s on 16 vCPUs (AMD EPYC).", "r²SCAN single point (112 atoms): 115 s on 16 vCPUs (AMD EPYC)."]}